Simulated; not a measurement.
{"formula": "CoCl2", "space_group": "R-3m", "property": "relaxed structure and ground state", "method": {"name": "vdW-DF3-opt2", "program": "VASP 6.6.1", "in_general": "The crystal is relaxed with density functional theory in VASP, a plane-wave PAW code, using vdW-DF3-opt2, a nonlocal van der Waals functional, with spin. DFT starts from a learned potential's guess (PET-MAD or PET-OMat) where that lies near the starting structure, and from the starting structure too where the guess goes far. A few collinear magnetic orders are tried wherever a moment survives, and the relaxation keeps the starting symmetry unless such an order lowers it. All this is at 0 K, for perfectly ordered crystals, without zero-point energy, spin–orbit coupling or a Hubbard U. VASP gives the energies, forces and stresses, and our own optimiser moves the atoms and the cell, with the stress corrected for the finite cutoff.", "caveats": ["This functional's exchange is a GGA's, which makes a magnetic insulator's gap far too narrow, or closes it. In our test rev-vdW-DF2 gave NiCl₂ 1.0 eV, where HSE06 gave 4.2."]}, "notes": ["This functional's exchange is a GGA's, which makes a magnetic insulator's gap far too narrow, or closes it. In our test rev-vdW-DF2 gave NiCl₂ 1.0 eV, where HSE06 gave 4.2."], "values": {"volume_Å3_per_atom": 19.78, "density_g_per_cm3": 3.63, "formation_energy_eV_per_atom": -0.727, "band_gap_eV": 0.12, "least_direct_gap_eV": 0.14, "magnetic_order": "antiferromagnetic", "net_spin_moment_μB_per_formula_unit": 0.0, "largest_atomic_spin_moment_μB": 2.47}, "structure": {"cell": {"a": 3.476, "c": 17.02}, "sites": [["Co", "3a", 0, 0, 0], ["Cl", "6c", 0, 0, 0.2545]], "relaxed_in": "vdW-DF3-opt2", "starting_structure": "a measured one from the Crystallography Open Database", "before_relaxation": {"space_group": "R-3m", "cell": {"a": 3.543, "c": 17.431}, "sites": [["Co", "3a", 0, 0, 0], ["Cl", "6c", 0, 0, 0.25]]}}, "measured": ["Measured at an unlisted temperature: a = 3.543 Å and c = 17.431 Å (Zeitschrift für Kristallographie 88, 136, 1934; COD 1011293). Cells that old were often given in kX units, and so may be 0.2% too short. The relaxed volume is 6.0% smaller. In the measured cell, the relaxed fractional coordinates put every atom within 0.08 Å of its measured place."], "notes_on_the_results": {"notes": ["Relaxed CoCl₂: space group R-3m, 3 atoms in the primitive cell, 19.78 Å³ per atom, 3.63 g/cm³", "Neighbours: Co has 6 Cl at 2.41 Å [CoCl₆ octahedron]. Cl has 3 Co at 2.41 Å. The shortest Co–Co distance is 3.48 Å.", "The strongest bonds, judged by their lengths, form layers, and the shortest contact between those is Cl–Cl at 3.60 Å.", "DFT ends in this structure from the starting structure. From a learned potential's guess it ends instead in another form, with space group C2/m and 19.28 Å³ per atom, which is 8 meV per atom lower. That form is antiferromagnetic, with moments of up to 2.40 μB within atomic spheres.", "Written out, that form is {\"group\": \"C2/m\", \"cell\": {\"a\": 11.742, \"b\": 3.481, \"c\": 5.762, \"beta\": 100.83}, \"sites\": [[\"Co\", \"4i\", 0.2498, 0, 0.219], [\"Cl\", \"4i\", 0.1227, 0, 0.8613], [\"Cl\", \"4i\", 0.3601, 0, 0.6312]]}", "Neighbours in that form: Co has 6 Cl at 2.31 to 2.48 Å [CoCl₆ octahedron, angles 83 to 99°]. Cl1 has 3 Co (1 at 2.31 and 2 at 2.40 Å). Cl2 has 3 Co (2 at 2.42 and 1 at 2.48 Å). The shortest Co–Co distance is 3.07 Å.", "In that form the strongest bonds, judged by their lengths, form layers, and the shortest contact between those is Cl–Cl at 3.55 Å.", "What follows is of the first structure, and not of that form.", "Formation energy: −0.727 eV per atom, from ferromagnetic hcp Co (space group P6_3/mmc) and Cl₂ molecules.", "Magnetism: antiferromagnetic, with no net moment. Spins are parallel out to 3.48 Å, and opposed in half of the Co–Co pairs at 6.02 Å and in half at 6.95 Å. The spins form alternating (001) layers, 5.7 Å apart. The moments within atomic spheres, whose radii are about 0.4 of each atom's shortest bond and so grow with it, are Co ±2.47, Cl ±0.19 μB.", "This is the lowest state found from nine collinear starts. On the structure relaxed from parallel spins, rougher runs with fewer k-points give the states these energies in meV per Co, by the share of Co–Co pairs that are opposed: this order (none at 3.48 Å and half at 6.03 Å), −6.4; none at 3.48 Å and 1/4 at 6.03 Å, −3.3; parallel, 0; 1/3 at 3.48 Å and 5/12 at 6.03 Å, +6.4. With each relaxed and with the full k-points, this state lies 6.8 meV per Co below parallel spins. The list leaves out further states, from +22 up.", "Band gap (vdW-DF3-opt2): 0.12 eV, indirect. The least direct gap is 0.14 eV. That is in the zone of the magnetic cell, which is twice as large as the crystal's primitive cell and folds its bands."]}, "run_times": {"this_calculation": ["VASP, vdW-DF3-opt2 single point, 44 runs: from 13 s (3 atoms, 256 k-points, light settings) to 3.1 min (12 atoms, 64 k-points, spin-polarised, light settings) on 16 vCPUs, summing to 52 min.", "The learned potential PET-OMat, finite-difference Hessian to precondition DFT's relaxation, 20 runs: from 7 s (3 atoms) to 11 s (6 atoms) on 4 vCPUs (AMD EPYC), summing to 2.8 min.", "VASP, vdW-DF3-opt2 relaxation, 20 runs (spin-polarised): from 69 s (3 atoms, 392 k-points, 3 steps) to 45 min (12 atoms, 96 k-points, 13 steps) on 16 vCPUs, summing to 1.9 h.", "VASP, vdW-DF3-opt2 single point with band energies (6 atoms, 196 k-points, bands at 209 k-points, spin-polarised): 2.5 min on 16 vCPUs (Intel Xeon).", "Together these used 46 vCPU-hours."]}}